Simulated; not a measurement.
{"material": "amorphous SiO₂/largely crystalline HfO₂ with an oxide layer of 50% Ge and 50% Mo", "family": "dipole layers between amorphous silica and largely crystalline hafnia", "design": {"dopant": "Mo", "codopant": "Ge", "share": 50}, "added_cations_1e14_per_cm2": {"Ge": 3.63, "Mo": 3.63}, "method": "Learned potentials made this structure. NEP89 quenched the two films, and PET-MAD relaxed them, and then, with every mass set to 25 u, melted the middle of the stack at 5000 K, held it at 3200 K for 4.5 ps, cooled it to 1400 K in 9 ps and then to 100 K, and relaxed it. r²SCAN at 500 eV (PAW, Γ point, dipole correction) then relaxed it for up to 12 steps, towards 0.12 eV/Å. Atoms tagged 0 stayed where the potentials put them, and those tagged 2 moved as one body. The undoped stacks' and crystalline oxides' values were calculated beforehand in the DFT code, with the same PAW files. A threshold shift is the vacuum step of a blank, which is the same stack with a layer of HfO₂, less this stack's.", "check_against_measurements": "This method missed its check: for six elements, differences between mean shifts were 0.32 V off, where 0.25 was allowed and predicting no change gives 0.44. That supports a large change's direction, and not its size. The other quantities are unchecked. No measured shift was compared for Ge. No measured shift was compared for Mo.", "limits": "There is no silicon channel, gate metal or fixed charge, and the layer was put at the interface by hand. The potentials have no explicit long-range electrostatics. PET-MAD's energies favour large dipoles more than r²SCAN's do, so it probably exaggerates differences between layers. The slab's free faces can set its gap. The melt's height is fixed by an assumed volume for each oxide, which the added thickness mostly repeats.", "note": "This is one small glass. Its step scatters from glass to glass by 0.6 to 1.2 V, depending on the layer, so only the mean of many is a prediction. A state's shares are as the DFT code divides it among the atoms, and another division would give other shares.", "zero_of_the_shifts": "The blank only adds HfO₂ to HfO₂, which should shift nothing, yet its vacuum step lies 0.26 ± 0.05 V from that of the stack with no layer, for an unknown cause. So the zero of these shifts is unsure by about that much, and those from the blank were mostly more negative than the measured ones.", "threshold_shift_of_all_cells_V": {"mean": -0.362, "standard_error": 0.067, "cells": 127, "mean_from_the_stack_with_no_layer": -0.097}, "r2SCAN": {"vacuum_step_hafnia_less_silica_eV": -1.709, "slab_gap_eV": 2.811, "highest_filled_state_shares": {"O": 0.96, "Si": 0.0, "Hf": 0.03, "Mo": 0.0, "Ge": 0.01}, "lowest_empty_state_shares": {"O": 0.38, "Si": 0.0, "Hf": 0.03, "Mo": 0.58, "Ge": 0.01}, "threshold_shift_V": -0.677, "largest_force_left_eV_per_angstrom": 0.422, "dopants": {"Ge": {"effective_coordination_number": 4.19, "oxygen_bond_angstrom": 1.767, "share_of_its_oxygens_on_Si": 0.14, "share_of_its_oxygens_on_Hf": 0.57}, "Mo": {"effective_coordination_number": 3.99, "oxygen_bond_angstrom": 1.788, "share_of_its_oxygens_on_Si": 0.24, "share_of_its_oxygens_on_Hf": 0.47}}, "Si_O_Si_bridges": 45, "oxygens_on_one_Si": 6, "O_O_bonds": 0}, "structure_from_the_learned_potentials": {"cell_angstrom": [10.5, 10.5, 30.0], "elements": "O Si Si Si O O O Si O O O Si Si O Si O Si Si Si O Si O O Si O O O Si Si O O O O O Si O O Si O O Si O O O O Si O O Si O O O O Si O Si O O O Si Si O O Si O O O O O O O O Hf O O Hf O O O O Hf O O Hf Hf O Hf O O O Hf O Hf O O O O O Hf O Hf O O O Hf O O Hf O O Hf Hf O O Hf O O O O Hf Hf O O O O Hf O Hf O O Hf O O O Hf O O O Hf O Hf O O Hf Mo O O O Ge O O O O Ge O Mo Ge O O Mo O O O O O O Ge O O O O Mo", "tags": "1110001111100100011011100101100111000101100000110010101100000111001000012121221112122112221111122121211122121111212222112211112222121122222211211111111111111111111111111111", "positions_angstrom": [[3.672, 3.502, 12.264], [4.38, 4.65, 11.363], [6.725, 6.948, 9.12], [1.159, 3.825, 6.02], [6.919, 7.622, 6.036], [6.469, 1.469, 6.257], [10.426, 4.129, 9.977], [9.969, 3.943, 11.528], [10.026, 10.281, 12.415], [7.852, 0.8, 11.306], [4.214, 8.968, 11.173], [8.874, 3.632, 6.345], [10.361, 4.846, 8.52], [4.978, 1.402, 13.452], [3.841, 4.795, 5.824], [1.033, 4.197, 7.606], [7.846, 0.888, 6.934], [7.107, 1.215, 9.909], [4.235, 10.308, 10.216], [4.77, 3.497, 5.425], [7.245, 4.333, 10.603], [10.027, 0.944, 10.047], [0.52, 7.819, 12.157], [8.081, 8.376, 6.919], [1.217, 0.791, 8.256], [7.198, 2.848, 9.947], [1.856, 8.238, 7.437], [0.876, 9.408, 12.163], [0.581, 10.418, 9.437], [8.982, 2.022, 6.639], [10.392, 9.069, 8.889], [5.969, 4.524, 11.55], [6.138, 7.499, 10.48], [8.471, 4.491, 11.63], [2.26, 1.358, 7.154], [3.602, 4.779, 7.423], [3.718, 9.927, 8.647], [9.432, 1.003, 11.544], [2.317, 4.683, 5.231], [9.964, 2.431, 12.095], [3.69, 1.889, 12.539], [7.567, 8.204, 8.479], [1.594, 2.268, 6.005], [10.159, 4.002, 5.394], [4.715, 6.122, 5.502], [6.066, 3.047, 6.308], [4.091, 6.25, 11.665], [5.68, 0.484, 9.951], [0.318, 7.854, 7.913], [0.245, 6.421, 8.686], [1.475, 9.863, 10.713], [8.157, 9.908, 6.378], [2.401, 1.64, 13.498], [4.162, 3.597, 8.365], [0.695, 6.708, 14.884], [5.047, 7.629, 11.645], [7.372, 3.883, 5.783], [3.384, 2.216, 7.966], [7.768, 0.681, 8.52], [3.17, 9.232, 7.271], [5.41, 7.195, 6.512], [4.019, 4.165, 9.851], [7.418, 5.53, 9.51], [1.906, 0.419, 14.429], [5.585, 6.609, 8.027], [2.811, 0.039, 6.377], [3.565, 1.016, 11.149], [9.612, 7.793, 6.792], [8.996, 4.578, 7.668], [4.389, 8.449, 6.58], [5.712, 3.369, 7.88], [5.961, 7.827, 12.969], [4.152, 0.043, 24.34], [9.821, 7.376, 19.872], [5.624, 0.044, 22.955], [2.98, 10.314, 20.615], [2.859, 8.8, 24.712], [8.144, 7.042, 22.761], [2.809, 0.169, 15.752], [4.62, 8.974, 14.873], [0.571, 1.612, 19.304], [8.147, 3.543, 22.762], [7.16, 8.828, 21.048], [4.152, 3.544, 24.343], [6.736, 5.296, 23.247], [4.074, 2.871, 19.139], [0.235, 5.458, 19.562], [5.619, 7.044, 22.953], [0.053, 1.793, 24.763], [0.052, 8.795, 24.766], [5.646, 1.792, 18.643], [9.475, 2.075, 20.495], [8.11, 3.655, 20.62], [6.97, 1.863, 21.169], [9.427, 5.23, 21.09], [2.898, 0.044, 22.754], [5.3, 8.792, 24.768], [1.739, 8.759, 21.109], [9.404, 3.543, 24.343], [8.81, 6.702, 13.59], [1.485, 5.298, 23.241], [1.964, 1.639, 20.984], [7.032, 3.164, 18.928], [1.7, 7.073, 19.073], [1.489, 1.795, 23.24], [0.368, 7.047, 22.95], [4.294, 8.487, 20.455], [6.739, 1.794, 23.248], [9.578, 1.495, 17.716], [7.086, 0.174, 18.991], [5.82, 9.089, 19.255], [8.059, 6.894, 20.661], [5.624, 3.544, 22.956], [1.612, 5.39, 21.137], [1.488, 8.796, 23.239], [0.373, 0.045, 22.95], [0.05, 5.295, 24.766], [5.297, 5.295, 24.769], [8.896, 4.639, 18.831], [2.948, 3.692, 20.546], [9.402, 7.044, 24.343], [8.15, 0.038, 22.762], [4.082, 5.304, 20.604], [9.962, 10.208, 19.865], [0.655, 5.46, 17.398], [8.228, 0.33, 20.646], [2.896, 3.546, 22.759], [9.407, 0.041, 24.342], [8.11, 5.296, 24.716], [8.113, 1.796, 24.718], [0.438, 8.744, 18.892], [2.856, 5.3, 24.712], [3.487, 5.752, 17.83], [4.684, 9.104, 17.645], [6.737, 8.794, 23.246], [2.892, 7.053, 22.757], [0.371, 3.546, 22.95], [2.86, 1.797, 24.712], [4.149, 7.046, 24.341], [5.3, 1.794, 24.769], [3.031, 6.934, 20.658], [1.813, 10.405, 18.928], [8.11, 8.793, 24.719], [4.923, 4.969, 16.446], [10.456, 6.505, 13.357], [6.894, 5.32, 21.094], [2.823, 5.311, 15.492], [4.738, 0.37, 19.828], [3.648, 9.23, 16.28], [1.831, 9.62, 13.45], [7.308, 8.435, 15.746], [5.485, 6.326, 15.248], [6.039, 5.512, 18.019], [5.978, 7.877, 14.722], [5.483, 1.271, 16.641], [2.116, 6.224, 16.793], [7.522, 4.629, 17.656], [8.338, 5.932, 16.641], [6.592, 3.665, 16.434], [0.03, 2.08, 16.318], [2.293, 8.104, 16.594], [9.946, 3.532, 15.678], [9.73, 8.432, 17.345], [7.343, 7.749, 18.698], [0.365, 4.878, 12.529], [4.739, 3.542, 14.916], [8.19, 7.604, 17.074], [7.413, 2.051, 14.523], [1.479, 2.318, 17.262], [0.42, 0.83, 14.981], [1.179, 3.592, 19.471], [5.802, 2.107, 15.034]]}, "structure_after_r2SCAN": {"cell_angstrom": [10.5, 10.5, 30.0], "elements": "O Si Si Si O O O Si O O O Si Si O Si O Si Si Si O Si O O Si O O O Si Si O O O O O Si O O Si O O Si O O O O Si O O Si O O O O Si O Si O O O Si Si O O Si O O O O O O O O Hf O O Hf O O O O Hf O O Hf Hf O Hf O O O Hf O Hf O O O O O Hf O Hf O O O Hf O O Hf O O Hf Hf O O Hf O O O O Hf Hf O O O O Hf O Hf O O Hf O O O Hf O O O Hf O Hf O O Hf Mo O O O Ge O O O O Ge O Mo Ge O O Mo O O O O O O Ge O O O O Mo", "tags": "1110001111100100011011100101100111000101100000110010101100000111001000012121221112122112221111122121211122121111212222112211112222121122222211211111111111111111111111111111", "positions_angstrom": [[3.557, 3.61, 12.233], [4.304, 4.714, 11.326], [6.709, 6.968, 9.123], [1.159, 3.825, 6.02], [6.919, 7.622, 6.036], [6.469, 1.469, 6.257], [10.394, 4.14, 9.984], [9.916, 3.89, 11.521], [9.871, 10.168, 12.269], [7.786, 0.873, 11.282], [4.072, 9.027, 11.114], [8.874, 3.632, 6.345], [10.361, 4.846, 8.52], [4.907, 1.577, 13.417], [3.841, 4.795, 5.824], [1.033, 4.197, 7.606], [7.846, 0.888, 6.934], [7.049, 1.241, 9.875], [4.176, 10.376, 10.196], [4.77, 3.497, 5.425], [7.164, 4.331, 10.603], [9.961, 0.955, 9.983], [0.556, 7.798, 12.046], [8.081, 8.376, 6.919], [1.217, 0.791, 8.256], [7.07, 2.872, 9.905], [1.856, 8.238, 7.437], [0.794, 9.406, 12.089], [0.546, 10.439, 9.416], [8.982, 2.022, 6.639], [10.392, 9.069, 8.889], [5.893, 4.596, 11.545], [6.04, 7.572, 10.417], [8.386, 4.324, 11.634], [2.26, 1.358, 7.154], [3.602, 4.779, 7.423], [3.718, 9.927, 8.647], [9.371, 0.985, 11.482], [2.317, 4.683, 5.231], [9.996, 2.37, 12.063], [3.602, 1.996, 12.508], [7.567, 8.204, 8.479], [1.594, 2.268, 6.005], [10.159, 4.002, 5.394], [4.715, 6.122, 5.502], [6.066, 3.047, 6.308], [3.977, 6.31, 11.549], [5.642, 0.49, 9.916], [0.318, 7.854, 7.913], [0.245, 6.421, 8.686], [1.451, 9.935, 10.696], [8.157, 9.908, 6.378], [2.242, 1.718, 13.353], [4.162, 3.597, 8.365], [-0.047, 6.938, 14.792], [4.906, 7.693, 11.532], [7.372, 3.883, 5.783], [3.384, 2.216, 7.966], [7.768, 0.681, 8.52], [3.17, 9.232, 7.271], [5.41, 7.195, 6.512], [3.998, 4.168, 9.832], [7.412, 5.568, 9.567], [1.604, 0.589, 14.294], [5.585, 6.609, 8.027], [2.811, 0.039, 6.377], [3.544, 1.115, 11.109], [9.612, 7.793, 6.792], [8.996, 4.578, 7.668], [4.389, 8.449, 6.58], [5.712, 3.369, 7.88], [5.778, 7.949, 12.857], [3.502, 0.147, 23.967], [9.313, 7.538, 19.7], [4.975, 0.148, 22.582], [2.38, 10.447, 20.263], [2.21, 8.905, 24.339], [7.495, 7.147, 22.388], [2.365, 0.323, 15.697], [4.14, 9.141, 14.62], [-0.041, 1.738, 18.893], [7.498, 3.648, 22.389], [6.569, 8.898, 20.711], [3.503, 3.648, 23.97], [6.087, 5.401, 22.874], [3.564, 2.919, 19.032], [-0.356, 5.618, 19.223], [4.97, 7.149, 22.58], [-0.596, 1.898, 24.39], [-0.597, 8.899, 24.392], [5.218, 1.934, 18.674], [8.848, 2.206, 20.118], [7.548, 3.832, 20.251], [6.28, 2.015, 20.672], [8.893, 5.281, 20.815], [2.249, 0.149, 22.381], [4.65, 8.897, 24.395], [1.113, 8.882, 20.702], [8.755, 3.648, 23.97], [8.526, 6.814, 12.911], [0.836, 5.402, 22.868], [1.326, 1.756, 20.633], [6.685, 3.318, 18.395], [1.138, 7.142, 18.697], [0.84, 1.9, 22.867], [-0.281, 7.151, 22.577], [3.693, 8.58, 20.167], [6.09, 1.898, 22.875], [8.965, 1.589, 17.364], [6.556, 0.223, 18.706], [5.255, 9.163, 18.989], [7.497, 6.947, 20.252], [4.975, 3.649, 22.583], [1.004, 5.531, 20.784], [0.839, 8.9, 22.865], [-0.276, 0.15, 22.576], [-0.599, 5.4, 24.392], [4.648, 5.399, 24.396], [8.078, 5.253, 18.657], [2.299, 3.811, 20.221], [8.752, 7.149, 23.97], [7.501, 0.142, 22.389], [3.472, 5.405, 20.283], [9.409, 10.36, 19.539], [-0.043, 5.563, 17.087], [7.694, 0.438, 20.302], [2.247, 3.65, 22.386], [8.757, 0.146, 23.969], [7.461, 5.401, 24.343], [7.464, 1.9, 24.344], [-0.068, 8.864, 18.663], [2.207, 5.404, 24.339], [2.727, 5.579, 17.47], [4.164, 9.052, 17.372], [6.088, 8.899, 22.873], [2.243, 7.158, 22.384], [-0.278, 3.651, 22.577], [2.211, 1.901, 24.338], [3.5, 7.15, 23.968], [4.651, 1.898, 24.396], [2.454, 7.033, 20.312], [1.247, 10.546, 18.576], [7.461, 8.898, 24.346], [4.197, 5.035, 16.023], [10.162, 6.576, 13.137], [6.28, 5.402, 20.763], [2.16, 5.555, 15.064], [4.181, 0.396, 19.556], [3.137, 9.294, 16.023], [1.628, 9.708, 13.429], [6.81, 8.626, 15.538], [4.825, 6.498, 14.965], [5.297, 5.509, 17.644], [5.488, 8.023, 14.556], [5.125, 1.434, 16.666], [1.445, 6.312, 16.468], [6.884, 4.869, 17.29], [7.708, 6.104, 16.252], [6.163, 3.977, 15.829], [-0.619, 2.194, 15.928], [1.782, 8.173, 16.328], [9.385, 3.682, 15.304], [9.22, 8.525, 17.125], [6.783, 7.814, 18.382], [0.221, 4.89, 12.54], [3.997, 3.355, 15.005], [7.682, 7.752, 16.799], [7.208, 1.898, 14.81], [0.804, 2.447, 16.923], [0.061, 1.005, 14.646], [0.531, 3.724, 19.13], [5.557, 2.244, 15.116]]}, "run_times": ["melt and quench of 2 cells with the learned potential PET-MAD, 64 runs (172 atoms): 2,213 to 8,244 s each on 4 vCPUs (AMD EPYC, Intel Xeon).", "r²SCAN relaxation, 128 runs (172 atoms): 115 to 1,035 s each on 16 vCPUs (AMD EPYC, Intel Xeon).", "HSE06 single point, 4 runs (172 atoms): 483 to 725 s each on 16 vCPUs (AMD EPYC, Intel Xeon)."]}